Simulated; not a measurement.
{"formula": "NiPt3Si4", "space_group": "P2_1/m", "property": "dilute substitutional solute", "of": {"solute": "As"}, "method": {"name": "r²SCAN supercell, relaxed in a fixed cell and corrected for its strain", "program": "dft", "known_error": "In pure non-magnetic metals, plain r²SCAN missed 22 measured heats of solution by 0.13 eV on average and up to 0.5, 32 changes of volume by 0.6 Å³ and up to 3.8, with transition metals' the worst, and 18 bindings with a vacancy by 0.07 eV and up to 0.2, and all three heats at saturation were 0.3 to 0.7 eV too high; no compound was checked."}, "notes": ["One atom of As took the place of one of Si or Pt or Ni in a supercell of 96 atoms that repeats every 11.0 Å, and the atoms were relaxed in the fixed cell. Each of eight unlike sites was calculated.", "No site between the atoms was calculated. Each relaxation kept its starting symmetry, so a lower form with less would have been missed. Zero-point motion and the entropy of vibrations are left out.", "An element's sites are numbered in the order in which the structure lists them.", "The values leave out spin–orbit coupling."], "values": {"replaces": "Si", "site": ["Si", "2e", 0.8422, 0.25, 0.5395], "heat_of_solution_from_its_element_eV": 0.4, "chemical_potential_of_the_replaced_atom_for_that_heat_from_its_element_eV": -0.37, "heat_of_solution_at_saturation_eV": 0.78, "change_of_volume_Å3_per_solute_atom": 3.8}, "structure": {"cell": {"a": 5.475, "b": 3.542, "c": 11.809, "beta": 90.08}, "sites": [["Ni", "2e", 0.002, 0.25, 0.3491], ["Pt", "2e", 0.5013, 0.25, 0.9006], ["Pt", "2e", 0.503, 0.25, 0.4035], ["Pt", "2e", 0.9995, 0.25, 0.841], ["Si", "2e", 0.306, 0.25, 0.7001], ["Si", "2e", 0.3152, 0.25, 0.217], ["Si", "2e", 0.82, 0.25, 0.0419], ["Si", "2e", 0.8422, 0.25, 0.5395]], "relaxed_in": "r²SCAN", "starting_structure": "an ordered model of a disordered alloy, made by putting other elements into a structure from the Materials Project or the Crystallography Open Database and relaxing it with the learned potential PET-OMat"}, "ground_state": {"method": "r²SCAN", "program": "dft", "energy_above_hull_meV_per_atom": 5, "magnetic_order": "none"}, "notes_on_the_results": {"notes": ["Its heat of solution on Si4 is 0.40 eV, counted from black As (space group Cmce, not its usual form). That is for the growth of the host that favours the solute most, with a chemical potential, counted from the element at 0 K, of −0.37 eV for Si, in equilibrium with solid PtSi from the Materials Project and solid Ni₂Si from the Materials Project. It would be 0.79 eV on Si2, 0.86 eV on Si1, 0.91 eV on Si3, 2.31 eV on Pt1, 2.31 eV on Pt3, 2.38 eV on Ni and 2.81 eV on Pt2, in the growth that favours each. So those differences aren't site preferences. In a growth in which the host is poorest in Si, the As prefers the site of Si4 to that of Pt1 by 2.21 eV. In a growth in which the host is poorest in Pt, the As prefers the site of Si4 to that of Pt1 by 1.62 eV. In a growth in which the host is poorest in Ni, the As prefers the site of Si4 to that of Pt1 by 1.62 eV. At saturation the heat on Si4 is 0.78 eV, with chemical potentials, counted from the elements at 0 K, of −0.38 eV for As and −0.37 eV for Si, in equilibrium with solid PtSi from the Materials Project, solid PtAs₂ from the Materials Project and solid Ni₂Si from the Materials Project. The higher that is, the less dissolves.", "Relaxing moves the nearest atoms: 3 Ni by 0.07 Å outwards on average; 3 Pt by 0.04 Å outwards on average; 2 Si by 0.07 Å outwards on average. By the cell's stress and the host's bulk modulus, each atom of As would swell the crystal by 3.8 Å³, or 27% of a mean atom's volume. No moment was put on the solute."]}, "run_times": {"this_property": ["Choice of a supercell: 2 s on 16 vCPUs (Intel Xeon).", "r²SCAN single point, 19 runs: from 23 s (16 atoms, 648 k-points) to 7.5 min (96 atoms, 108 k-points) on 16 vCPUs (AMD EPYC), summing to 72 min.", "r²SCAN relaxation in a fixed cell, 16 runs (96 atoms, 12 k-points): from 83 s (4 steps) to 4.5 min (14 steps) on 16 vCPUs (AMD EPYC), summing to 34 min.", "Together these used 28 vCPU-hours.", "Its runs, timed or not, include those on the perfect crystal, but not any shared ones behind its elements' energies and its competing phases."]}}